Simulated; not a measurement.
{"material": "amorphous La₀.₈Mg₀.₂O₁.₄ on Ga₂AsSb", "family": "amorphous insulators on silicon, germanium and other cubic channels", "design": {"channel": "Ga2AsSb", "host": "La", "guest": "Mg", "share": 0.2, "nitrogen": 0}, "what": "one periodic stack of amorphous La₀.₈Mg₀.₂O₁.₄ and Ga₂AsSb(001), with two interfaces", "formula": "Ga48La44Mg11As20O89Sb20", "method": "A stack is periodic, with two abrupt interfaces on Ga₂AsSb(001), and has no native oxide, interlayer, hydrogen or fixed charge. Both of the channel's faces end in Ga. The insulator has just enough extra anions to take the electrons of the faces' cut bonds. The channel is an unstrained, ordered cell of eight atoms, and not a random alloy. The insulator was melted and quenched between the faces by the learned potential PET-MAD, with every mass set to 25 u, under restraints that keep the channel whole, its back bonds free of anions, the anions apart and the film unpolarised. Then r²SCAN relaxed it for up to about eight steps at one k-point, with the channel's inner planes held, and lined up the two sides by the potentials at their atoms. The insulator's edges are medians over 6 cells of the glass alone, which PET-MAD quenched and r²SCAN relaxed. They are from PBE0 with 1/ε∞ of exact exchange, in one snapshot of PET-MAD's zero-point and 300 K vibrations. The channel's edges are HSE06's at r²SCAN's lattice, with the valence edge raised as spin–orbit coupling raises r²SCAN's. The code is our DFT code, but for the channel's lattice and spin–orbit shift and the glass's ε∞, which are VASP's.", "check_against_measurements": {"summary": "This method failed its check, against internal photoemission from one group on 12 channels and photoemission from seven groups on silicon. Between channels, a change in the insulator's conduction edge over the channel's valence edge was 0.68 eV off (root mean square), where 0.5 was allowed and predicting no change gives 0.70. A change of insulator was 0.69 eV off for electrons, against 0.64, and 0.87 for holes, against 0.92. Without silica, both were about twice as far off as predicting no change. Against internal photoemission, the conduction edges of insulators other than silica lay 0.5 eV too low on silicon, on average, and 0.5 eV too high on germanium. Barriers for holes were 0.7 eV too high on average, and Al₂O₃'s and HfO₂'s on silicon 0.9 to 2.3 eV too high. Nine of the alloy channels weren't compared, SiGe among them. The channel's gap, which the barrier for electrons subtracts, is unchecked, as are the density, the permittivity and the bonds.", "properties": {}}, "caveats": ["The potential feels no long-range field, and it sets where the ions near the interface end up, and so the interface's dipole. Melting eight pairs again in r²SCAN moved their mean barriers by up to 0.7 eV, and the standard errors leave that out.", "A stack has a gap if r²SCAN gives it over 0.3 eV at its one k-point. The others are averaged in, and the mean is unsound if they are the majority.", "By our own rule, a cell is partly crystallised if its cations' strongest Bragg peak is over half a perfect crystal's. Glassy ones have 0.15 to 0.4 of it, and some lie between.", "The hybrid's gaps of these glasses can miss those of real films by about 2 eV either way. Silica's is 9.9 eV against a measured 8.9 (Afanas'ev and Stesmans, 2000)."], "this_stack": {"electron_barrier_ev": 2.284, "hole_barrier_ev": 2.504, "r2scan_gap_at_one_k_point_ev": 1.333}, "mean_of_all_stacks": {"electron_barrier_ev": 2.457, "hole_barrier_ev": 2.331, "percent_with_a_gap": 80.0}, "partly_crystallised": false, "strongest_bragg_peak_of_the_cations": 0.208, "mean_atom_of_the_channel_faces": {"bonds_to_insulator_anions": 1.938, "bonds_to_insulator_cations": 0.0, "bonds_along_the_face": 0.0, "share_with_under_four_bonds": 0.062}, "largest_force_left_ev_angstrom": 0.221, "quench_ps": 14.1, "structure_from_learned_potential": {"lattice_angstrom": [[11.814, 0.0, 0.0], [0.0, 11.814, 0.0], [0.0, 0.0, 33.686]], "sites_fractional": [["Ga", 0.9868, 0.9721, 0.4357], ["Ga", 0.268, 0.2849, 0.4426], ["Ga", 0.9724, 0.4504, 0.4433], ["Ga", 0.2451, 0.7798, 0.4323], ["Ga", 0.4791, 0.9638, 0.4389], ["Ga", 0.7663, 0.2946, 0.4232], ["Ga", 0.4809, 0.477, 0.4469], ["Ga", 0.7668, 0.7699, 0.4411], ["As", 0.1202, 0.3678, 0.397], ["Sb", 0.3766, 0.1288, 0.3991], ["As", 0.1176, 0.8791, 0.3886], ["Sb", 0.3718, 0.6214, 0.3985], ["As", 0.6075, 0.3841, 0.3939], ["Sb", 0.8718, 0.1221, 0.395], ["As", 0.6247, 0.869, 0.3971], ["Sb", 0.8753, 0.615, 0.3995], ["Ga", 0.0105, 0.246, 0.3508], ["Ga", 0.2438, 0.0068, 0.3506], ["Ga", 0.0032, 0.7412, 0.3506], ["Ga", 0.2374, 0.4984, 0.3525], ["Ga", 0.5054, 0.2446, 0.3505], ["Ga", 0.7359, 0.9973, 0.3512], ["Ga", 0.5065, 0.7449, 0.3523], ["Ga", 0.7396, 0.5049, 0.3511], ["As", 0.125, 0.125, 0.3069], ["Sb", 0.375, 0.375, 0.3069], ["As", 0.125, 0.625, 0.3069], ["Sb", 0.375, 0.875, 0.3069], ["As", 0.625, 0.125, 0.3069], ["Sb", 0.875, 0.375, 0.3069], ["As", 0.625, 0.625, 0.3069], ["Sb", 0.875, 0.875, 0.3069], ["Ga", 0.0087, 0.0, 0.263], ["Ga", 0.2413, 0.25, 0.263], ["Ga", 0.0087, 0.5, 0.263], ["Ga", 0.2413, 0.75, 0.263], ["Ga", 0.5087, 0.0, 0.263], ["Ga", 0.7413, 0.25, 0.263], ["Ga", 0.5087, 0.5, 0.263], ["Ga", 0.7413, 0.75, 0.263], ["As", 0.125, 0.375, 0.2192], ["Sb", 0.375, 0.125, 0.2192], ["As", 0.125, 0.875, 0.2192], ["Sb", 0.375, 0.625, 0.2192], ["As", 0.625, 0.375, 0.2192], ["Sb", 0.875, 0.125, 0.2192], ["As", 0.625, 0.875, 0.2192], ["Sb", 0.875, 0.625, 0.2192], ["Ga", 0.0087, 0.25, 0.1753], ["Ga", 0.2413, 0.0, 0.1753], ["Ga", 0.0087, 0.75, 0.1753], ["Ga", 0.2413, 0.5, 0.1753], ["Ga", 0.5087, 0.25, 0.1753], ["Ga", 0.7413, 0.0, 0.1753], ["Ga", 0.5087, 0.75, 0.1753], ["Ga", 0.7413, 0.5, 0.1753], ["As", 0.125, 0.125, 0.1315], ["Sb", 0.375, 0.375, 0.1315], ["As", 0.125, 0.625, 0.1315], ["Sb", 0.375, 0.875, 0.1315], ["As", 0.625, 0.125, 0.1315], ["Sb", 0.875, 0.375, 0.1315], ["As", 0.625, 0.625, 0.1315], ["Sb", 0.875, 0.875, 0.1315], ["Ga", 0.0126, 0.996, 0.087], ["Ga", 0.242, 0.2494, 0.0876], ["Ga", 0.0034, 0.5078, 0.089], ["Ga", 0.2492, 0.7403, 0.09], ["Ga", 0.5057, 0.0087, 0.0875], ["Ga", 0.7449, 0.2457, 0.0871], ["Ga", 0.5161, 0.4928, 0.087], ["Ga", 0.7406, 0.7524, 0.0875], ["As", 0.1234, 0.3839, 0.0492], ["Sb", 0.3787, 0.1356, 0.0394], ["As", 0.1381, 0.8627, 0.047], ["Sb", 0.3849, 0.6223, 0.0444], ["As", 0.6326, 0.3681, 0.0412], ["Sb", 0.8877, 0.1297, 0.0416], ["As", 0.6309, 0.8908, 0.0459], ["Sb", 0.8807, 0.6374, 0.0413], ["Ga", 0.0003, 0.2872, 0.0018], ["Ga", 0.2726, 0.9629, 0.005], ["Ga", 0.0536, 0.7339, 0.9977], ["Ga", 0.2308, 0.5121, 0.0062], ["Ga", 0.5307, 0.2425, 0.9903], ["Ga", 0.7297, 0.0358, 0.9991], ["Ga", 0.4984, 0.7748, 0.0069], ["Ga", 0.775, 0.4776, 0.0025], ["O", 0.8275, 0.6957, 0.7078], ["O", 0.1548, 0.8943, 0.6667], ["Mg", 0.7739, 0.3871, 0.6144], ["O", 0.1817, 0.3896, 0.6838], ["O", 0.3443, 0.8416, 0.619], ["O", 0.5307, 0.7777, 0.5551], ["La", 0.668, 0.9138, 0.5278], ["La", 0.5379, 0.2079, 0.6248], ["La", 0.5636, 0.8862, 0.8343], ["O", 0.1602, 0.8195, 0.8811], ["O", 0.6061, 0.0491, 0.6743], ["O", 0.9406, 0.3915, 0.6284], ["O", 0.7354, 0.7445, 0.495], ["La", 0.0048, 0.7943, 0.5077], ["Mg", 0.2472, 0.4394, 0.8391], ["O", 0.4851, 0.2978, 0.941], ["Mg", 0.2964, 0.2583, 0.6908], ["La", 0.2597, 0.1967, 0.9378], ["O", 0.3952, 0.0794, 0.9036], ["La", 0.5439, 0.518, 0.6828], ["O", 0.3928, 0.8783, 0.9847], ["O", 0.7577, 0.9056, 0.8142], ["La", 0.875, 0.5304, 0.8399], ["O", 0.0642, 0.8488, 0.7486], ["O", 0.2658, 0.3523, 0.8898], ["La", 0.2445, 0.0155, 0.6115], ["O", 0.7472, 0.5055, 0.7854], ["O", 0.4256, 0.8392, 0.8821], ["La", 0.8963, 0.5244, 0.6839], ["O", 0.2638, 0.5906, 0.637], ["Mg", 0.7327, 0.0707, 0.81], ["O", 0.3641, 0.1527, 0.7301], ["O", 0.2818, 0.7877, 0.8057], ["O", 0.9951, 0.8092, 0.9547], ["Mg", 0.0101, 0.7768, 0.8954], ["O", 0.947, 0.3894, 0.8877], ["La", 0.5539, 0.895, 0.6292], ["O", 0.7166, 0.2371, 0.6019], ["La", 0.2872, 0.3891, 0.6147], ["O", 0.7213, 0.5173, 0.9535], ["Mg", 0.8021, 0.7907, 0.8554], ["O", 0.4696, 0.3155, 0.8218], ["La", 0.0945, 0.1338, 0.5232], ["O", 0.7237, 0.8937, 0.5955], ["La", 0.7802, 0.316, 0.7736], ["O", 0.6525, 0.683, 0.8372], ["La", 0.2253, 0.5445, 0.5045], ["O", 0.2808, 0.683, 0.5521], ["O", 0.2695, 0.0152, 0.5433], ["Mg", 0.2976, 0.7926, 0.674], ["La", 0.0154, 0.2244, 0.8479], ["O", 0.3623, 0.8666, 0.4522], ["O", 0.2541, 0.1972, 0.639], ["O", 0.0463, 0.4957, 0.4873], ["O", 0.8841, 0.8657, 0.4537], ["O", 0.4968, 0.7029, 0.6643], ["La", 0.3504, 0.8478, 0.5216], ["O", 0.6842, 0.8522, 0.8973], ["Mg", 0.5072, 0.3937, 0.539], ["La", 0.2592, 0.9683, 0.8549], ["La", 0.8956, 0.0026, 0.5921], ["O", 0.5839, 0.7497, 0.9619], ["La", 0.198, 0.9968, 0.7289], ["O", 0.6985, 0.4326, 0.8698], ["O", 0.715, 0.4645, 0.6618], ["O", 0.0515, 0.5374, 0.735], ["La", 0.0119, 0.0289, 0.935], ["O", 0.243, 0.2129, 0.4896], ["Mg", 0.3875, 0.4252, 0.9234], ["La", 0.3014, 0.6835, 0.8666], ["La", 0.9848, 0.448, 0.5571], ["O", 0.5765, 0.2614, 0.514], ["La", 0.0449, 0.2247, 0.6512], ["La", 0.9515, 0.9397, 0.7977], ["La", 0.5137, 0.0212, 0.7363], ["O", 0.4168, 0.291, 0.5736], ["O", 0.8838, 0.1335, 0.8074], ["O", 0.3476, 0.5553, 0.8122], ["La", 0.7928, 0.3272, 0.9198], ["O", 0.8876, 0.2908, 0.718], ["O", 0.5393, 0.5125, 0.4958], ["La", 0.6656, 0.5996, 0.5372], ["O", 0.4502, 0.5471, 0.8926], ["La", 0.3255, 0.1999, 0.7937], ["La", 0.1167, 0.6802, 0.7762], ["La", 0.7952, 0.7751, 0.9521], ["La", 0.6235, 0.6122, 0.9047], ["O", 0.1785, 0.3236, 0.8058], ["La", 0.7908, 0.1, 0.7031], ["O", 0.1853, 0.7415, 0.4815], ["O", 0.1383, 0.1075, 0.888], ["O", 0.5639, 0.8417, 0.7665], ["O", 0.0705, 0.1141, 0.5946], ["La", 0.7306, 0.7148, 0.7656], ["O", 0.8783, 0.1525, 0.9015], ["O", 0.6702, 0.1407, 0.7625], ["O", 0.19, 0.0255, 0.9652], ["O", 0.6205, 0.1211, 0.9726], ["O", 0.8521, 0.9465, 0.7359], ["O", 0.0572, 0.9814, 0.4836], ["La", 0.4165, 0.1521, 0.5226], ["O", 0.1863, 0.44, 0.5601], ["O", 0.0324, 0.8748, 0.5713], ["La", 0.1016, 0.4601, 0.9231], ["O", 0.9179, 0.9111, 0.8793], ["O", 0.3693, 0.8977, 0.7143], ["Mg", 0.7823, 0.008, 0.8948], ["O", 0.6564, 0.0751, 0.863], ["O", 0.1658, 0.0538, 0.7989], ["O", 0.437, 0.0471, 0.816], ["O", 0.1385, 0.554, 0.8639], ["O", 0.5474, 0.5798, 0.7495], ["O", 0.3518, 0.4032, 0.4656], ["O", 0.8664, 0.6776, 0.8952], ["O", 0.4363, 0.3492, 0.6666], ["O", 0.9253, 0.0433, 0.6601], ["La", 0.5182, 0.2031, 0.8738], ["O", 0.0236, 0.6443, 0.5519], ["Mg", 0.1681, 0.5628, 0.686], ["La", 0.4048, 0.7225, 0.7549], ["O", 0.0298, 0.6527, 0.6589], ["O", 0.5346, 0.5086, 0.5805], ["La", 0.4212, 0.6565, 0.5998], ["O", 0.1321, 0.1759, 0.7131], ["O", 0.7791, 0.4521, 0.5593], ["O", 0.9584, 0.2654, 0.5363], ["O", 0.9151, 0.7207, 0.8096], ["O", 0.8855, 0.3783, 0.9818], ["O", 0.481, 0.0463, 0.5919], ["La", 0.513, 0.9335, 0.9325], ["La", 0.1263, 0.7153, 0.6019], ["O", 0.7994, 0.9708, 0.9557], ["O", 0.9414, 0.3698, 0.8033], ["O", 0.2452, 0.6813, 0.7184], ["O", 0.51, 0.9875, 0.4932], ["La", 0.0735, 0.3445, 0.7469], ["O", 0.1264, 0.6063, 0.979], ["O", 0.0733, 0.2538, 0.9553], ["La", 0.962, 0.8375, 0.6889], ["La", 0.765, 0.2478, 0.5297], ["La", 0.5426, 0.4989, 0.8147], ["O", 0.2718, 0.4268, 0.9638], ["O", 0.804, 0.0523, 0.5339], ["O", 0.8476, 0.3635, 0.4616]]}, "structure_after_r2scan": {"lattice_angstrom": [[11.814, 0.0, 0.0], [0.0, 11.814, 0.0], [0.0, 0.0, 33.686]], "sites_fractional": [["Ga", 0.9906, 0.957, 0.4345], ["Ga", 0.2635, 0.2816, 0.4407], ["Ga", 0.9794, 0.4725, 0.4381], ["Ga", 0.2502, 0.7705, 0.4287], ["Ga", 0.4709, 0.9628, 0.4375], ["Ga", 0.7756, 0.2998, 0.4273], ["Ga", 0.4917, 0.4688, 0.4491], ["Ga", 0.756, 0.7748, 0.4403], ["As", 0.1223, 0.3737, 0.3954], ["Sb", 0.3728, 0.1281, 0.3976], ["As", 0.1205, 0.8733, 0.386], ["Sb", 0.3823, 0.6157, 0.3982], ["As", 0.6142, 0.379, 0.3945], ["Sb", 0.8762, 0.1211, 0.3985], ["As", 0.6209, 0.8749, 0.3955], ["Sb", 0.8674, 0.624, 0.3967], ["Ga", 0.0098, 0.2462, 0.3516], ["Ga", 0.2429, 0.0062, 0.3499], ["Ga", 0.0016, 0.7405, 0.3492], ["Ga", 0.2417, 0.5008, 0.3522], ["Ga", 0.5062, 0.2443, 0.3509], ["Ga", 0.7382, 0.0012, 0.352], ["Ga", 0.5081, 0.745, 0.352], ["Ga", 0.7383, 0.5027, 0.3508], ["As", 0.125, 0.125, 0.3069], ["Sb", 0.375, 0.375, 0.3069], ["As", 0.125, 0.625, 0.3069], ["Sb", 0.375, 0.875, 0.3069], ["As", 0.625, 0.125, 0.3069], ["Sb", 0.875, 0.375, 0.3069], ["As", 0.625, 0.625, 0.3069], ["Sb", 0.875, 0.875, 0.3069], ["Ga", 0.0087, 0.0, 0.263], ["Ga", 0.2413, 0.25, 0.263], ["Ga", 0.0087, 0.5, 0.263], ["Ga", 0.2413, 0.75, 0.263], ["Ga", 0.5087, 0.0, 0.263], ["Ga", 0.7413, 0.25, 0.263], ["Ga", 0.5087, 0.5, 0.263], ["Ga", 0.7413, 0.75, 0.263], ["As", 0.125, 0.375, 0.2192], ["Sb", 0.375, 0.125, 0.2192], ["As", 0.125, 0.875, 0.2192], ["Sb", 0.375, 0.625, 0.2192], ["As", 0.625, 0.375, 0.2192], ["Sb", 0.875, 0.125, 0.2192], ["As", 0.625, 0.875, 0.2192], ["Sb", 0.875, 0.625, 0.2192], ["Ga", 0.0087, 0.25, 0.1753], ["Ga", 0.2413, 0.0, 0.1753], ["Ga", 0.0087, 0.75, 0.1753], ["Ga", 0.2413, 0.5, 0.1753], ["Ga", 0.5087, 0.25, 0.1753], ["Ga", 0.7413, 0.0, 0.1753], ["Ga", 0.5087, 0.75, 0.1753], ["Ga", 0.7413, 0.5, 0.1753], ["As", 0.125, 0.125, 0.1315], ["Sb", 0.375, 0.375, 0.1315], ["As", 0.125, 0.625, 0.1315], ["Sb", 0.375, 0.875, 0.1315], ["As", 0.625, 0.125, 0.1315], ["Sb", 0.875, 0.375, 0.1315], ["As", 0.625, 0.625, 0.1315], ["Sb", 0.875, 0.875, 0.1315], ["Ga", 0.0119, 0.9958, 0.0861], ["Ga", 0.2417, 0.2497, 0.0874], ["Ga", 0.0035, 0.5076, 0.0894], ["Ga", 0.2484, 0.7406, 0.0893], ["Ga", 0.5052, 0.0091, 0.0872], ["Ga", 0.7438, 0.2462, 0.0864], ["Ga", 0.5155, 0.4935, 0.0861], ["Ga", 0.739, 0.755, 0.087], ["As", 0.1218, 0.3831, 0.0494], ["Sb", 0.3764, 0.1335, 0.0392], ["As", 0.1347, 0.8613, 0.0458], ["Sb", 0.3816, 0.6213, 0.0428], ["As", 0.6323, 0.3683, 0.0401], ["Sb", 0.8836, 0.128, 0.04], ["As", 0.6277, 0.8913, 0.0445], ["Sb", 0.8808, 0.638, 0.0423], ["Ga", 0.9994, 0.2866, 0.0014], ["Ga", 0.2689, 0.9629, 0.0039], ["Ga", 0.0463, 0.7326, 0.9962], ["Ga", 0.2236, 0.5123, 0.0049], ["Ga", 0.5252, 0.2409, 0.9905], ["Ga", 0.7245, 0.0339, 0.9961], ["Ga", 0.4927, 0.7771, 0.0053], ["Ga", 0.7771, 0.4806, 0.0023], ["O", 0.8235, 0.6709, 0.7079], ["O", 0.1394, 0.8863, 0.6675], ["Mg", 0.7589, 0.3828, 0.6119], ["O", 0.1633, 0.3689, 0.6786], ["O", 0.3404, 0.8356, 0.6187], ["O", 0.508, 0.7684, 0.5501], ["La", 0.6403, 0.9147, 0.531], ["La", 0.5265, 0.1869, 0.6235], ["La", 0.5496, 0.871, 0.8306], ["O", 0.1489, 0.8072, 0.8769], ["O", 0.5935, 0.033, 0.6721], ["O", 0.9283, 0.3815, 0.6204], ["O", 0.7117, 0.7488, 0.4914], ["La", 0.0075, 0.7632, 0.5026], ["Mg", 0.2246, 0.4284, 0.8362], ["O", 0.4688, 0.2956, 0.9428], ["Mg", 0.2803, 0.2394, 0.6858], ["La", 0.2541, 0.1878, 0.9337], ["O", 0.3945, 0.0839, 0.8967], ["La", 0.536, 0.5047, 0.678], ["O", 0.3897, 0.8811, 0.9829], ["O", 0.7436, 0.8891, 0.8122], ["La", 0.8756, 0.5163, 0.838], ["O", 0.0583, 0.831, 0.7495], ["O", 0.2499, 0.3515, 0.8882], ["La", 0.21, 0.9884, 0.6094], ["O", 0.7352, 0.4851, 0.7882], ["O", 0.4115, 0.8299, 0.8801], ["La", 0.8926, 0.5022, 0.6818], ["O", 0.2582, 0.5665, 0.6341], ["Mg", 0.7194, 0.0549, 0.8069], ["O", 0.3421, 0.1489, 0.7308], ["O", 0.2762, 0.7711, 0.8037], ["O", 0.9871, 0.8038, 0.9523], ["Mg", 0.9995, 0.7651, 0.8927], ["O", 0.9408, 0.3764, 0.8857], ["La", 0.5512, 0.8755, 0.6296], ["O", 0.7033, 0.2294, 0.6053], ["La", 0.274, 0.3731, 0.6111], ["O", 0.7221, 0.5307, 0.9552], ["Mg", 0.7889, 0.7766, 0.8539], ["O", 0.4837, 0.297, 0.8206], ["La", 0.0831, 0.1154, 0.5207], ["O", 0.7142, 0.8436, 0.5925], ["La", 0.7729, 0.299, 0.7709], ["O", 0.6341, 0.6673, 0.836], ["La", 0.2345, 0.5294, 0.5013], ["O", 0.2693, 0.6696, 0.548], ["O", 0.2687, 0.0233, 0.5428], ["Mg", 0.2767, 0.7865, 0.6724], ["La", 0.0073, 0.2055, 0.8441], ["O", 0.358, 0.8633, 0.4506], ["O", 0.2369, 0.1788, 0.6322], ["O", 0.0459, 0.5268, 0.4832], ["O", 0.8884, 0.8503, 0.4513], ["O", 0.5002, 0.6902, 0.6604], ["La", 0.3293, 0.8455, 0.5211], ["O", 0.6743, 0.8402, 0.8951], ["Mg", 0.5432, 0.3889, 0.5433], ["La", 0.247, 0.956, 0.8514], ["La", 0.8979, 0.9361, 0.5903], ["O", 0.5737, 0.7468, 0.9599], ["La", 0.186, 0.9868, 0.7309], ["O", 0.6733, 0.397, 0.877], ["O", 0.709, 0.4532, 0.6611], ["O", 0.0511, 0.5153, 0.7339], ["La", 0.0038, 0.017, 0.9333], ["O", 0.2246, 0.2207, 0.4883], ["Mg", 0.3729, 0.4205, 0.9226], ["La", 0.2897, 0.67, 0.8636], ["La", 0.956, 0.4381, 0.5441], ["O", 0.5853, 0.2505, 0.5124], ["La", 0.0222, 0.2109, 0.645], ["La", 0.9432, 0.9241, 0.7976], ["La", 0.4962, 0.0083, 0.7349], ["O", 0.4206, 0.294, 0.5709], ["O", 0.8691, 0.1205, 0.8045], ["O", 0.3334, 0.5363, 0.8099], ["La", 0.7976, 0.3121, 0.9226], ["O", 0.8795, 0.2807, 0.7136], ["O", 0.543, 0.5077, 0.498], ["La", 0.6688, 0.6121, 0.5402], ["O", 0.4373, 0.5398, 0.8915], ["La", 0.3334, 0.1913, 0.7964], ["La", 0.1078, 0.6596, 0.7754], ["La", 0.7851, 0.7633, 0.9505], ["La", 0.6104, 0.6002, 0.9048], ["O", 0.1743, 0.3024, 0.8033], ["La", 0.7816, 0.0777, 0.7006], ["O", 0.1899, 0.723, 0.4763], ["O", 0.1304, 0.0963, 0.8866], ["O", 0.5556, 0.827, 0.7626], ["O", 0.0381, 0.0897, 0.5907], ["La", 0.7218, 0.7006, 0.7635], ["O", 0.8689, 0.1401, 0.8997], ["O", 0.6582, 0.1226, 0.7586], ["O", 0.1844, 0.02, 0.9637], ["O", 0.6228, 0.1295, 0.9696], ["O", 0.8443, 0.9274, 0.7347], ["O", 0.0658, 0.9597, 0.4814], ["La", 0.41, 0.1594, 0.5192], ["O", 0.155, 0.4616, 0.56], ["O", 0.0733, 0.8453, 0.5666], ["La", 0.0898, 0.4519, 0.9224], ["O", 0.909, 0.9003, 0.8761], ["O", 0.3562, 0.8857, 0.7117], ["Mg", 0.7724, 0.9956, 0.8918], ["O", 0.6425, 0.0614, 0.8603], ["O", 0.132, 0.0385, 0.7997], ["O", 0.4115, 0.0115, 0.8039], ["O", 0.1152, 0.5459, 0.8582], ["O", 0.5386, 0.5651, 0.7464], ["O", 0.3597, 0.3918, 0.4625], ["O", 0.8563, 0.6663, 0.8933], ["O", 0.4197, 0.332, 0.6621], ["O", 0.8978, 0.0016, 0.6548], ["La", 0.5397, 0.2173, 0.8786], ["O", 0.9452, 0.6415, 0.5519], ["Mg", 0.1621, 0.5441, 0.6842], ["La", 0.3955, 0.7089, 0.7511], ["O", 0.0253, 0.634, 0.6571], ["O", 0.5435, 0.5138, 0.5844], ["La", 0.4099, 0.6496, 0.5976], ["O", 0.1064, 0.1509, 0.7059], ["O", 0.7527, 0.4273, 0.5541], ["O", 0.9464, 0.2521, 0.5257], ["O", 0.9035, 0.7031, 0.8081], ["O", 0.8921, 0.3876, 0.9808], ["O", 0.5205, 0.029, 0.5813], ["La", 0.5049, 0.9284, 0.9275], ["La", 0.1057, 0.6589, 0.5949], ["O", 0.7884, 0.9626, 0.9534], ["O", 0.9355, 0.3538, 0.8003], ["O", 0.237, 0.6666, 0.7148], ["O", 0.4988, 0.9951, 0.49], ["La", 0.0677, 0.3193, 0.7438], ["O", 0.12, 0.6056, 0.9777], ["O", 0.0648, 0.2502, 0.9537], ["La", 0.9563, 0.8161, 0.6897], ["La", 0.7587, 0.21, 0.5377], ["La", 0.5335, 0.4892, 0.8125], ["O", 0.2589, 0.4251, 0.9626], ["O", 0.8111, 0.0173, 0.5378], ["O", 0.8587, 0.3891, 0.458]]}, "definitions": "The barrier for holes is the channel's valence edge less the insulator's, and that for electrons is the insulator's conduction edge less the channel's. By our own rule, the glass's valence edge passes over one filled level for every 20 anions, which in oxides usually puts it 0.2 to 0.7 eV under the highest, and with nitrogen can put it further. Its conduction edge passes over up to as many empty levels that are spread over fewer than ten atoms.", "run_times": ["r²SCAN and HSE06 on the channel's crystal in our DFT code (8 atoms): 91 s on 16 vCPUs (AMD EPYC).", "melt, quench and vibrations of the glass with PET-MAD, 6 runs (96 atoms): 672 to 782 s each on 4 vCPUs (Intel Xeon).", "r²SCAN relaxation of the glass in our DFT code, 6 runs (96 atoms): 94 to 1,003 s each on 16 vCPUs (AMD EPYC).", "levels of the glass in our DFT code, once with HSE06 and twice with dielectric-dependent PBE0, 6 runs (96 atoms): 298 to 543 s each on 16 vCPUs (AMD EPYC, Intel Xeon).", "melt and quench of the insulator on the channel with PET-MAD, 10 runs (232 atoms): 856 to 1,447 s each on 16 vCPUs (AMD EPYC, Intel Xeon).", "r²SCAN relaxation of the stack in our DFT code, 10 runs (232 atoms): 321 to 669 s each on 16 vCPUs (Intel Xeon)."]}